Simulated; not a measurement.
{"subject": "Diffusion of one Ta adatom on Al(100)", "series": ["Adatoms on Al(100), in which the adatom changes", "Ta adatoms on metals' fcc (100) faces, in which the substrate's metal changes"], "substrate": "The cell has Al₈₀ and one adatom, in 11.28 × 11.28 Å at 90°, and is 23.5 Å high. It was cut from the fcc crystal (a = 3.990 Å in r²SCAN+rVV10), with close-packed rows along x, and its lowest 32 atoms are held. The clean slab was relaxed in each semilocal method, also from one random shake, which found nothing lower by over 0.02 eV. No other reconstruction was tried, whatever the real face does.", "method": {"r²SCAN+rVV10": "Plane-wave PAW in the DFT code, with a cutoff of 450 eV (the middle of a smooth one), 3 × 3 k-points centred on Γ, Gaussian smearing of 0.15 eV extrapolated to zero, and a dipole correction. Spin is collinear, with a free moment. Each site and saddle is converged to 0.03 eV/Å on DFT's own forces, and each saddle's DFT curvature along its path is negative or nearly zero, unless a doubt says otherwise. Forces had an SCF tolerance of 1e-6 eV an atom, which is looser than the default. Each energy had the default, and the program's search for lower electronic states.", "PBEsol": "Converged in the same way at its own lattice constant (+0.6%), with a cutoff of 420 eV. Its points began at r²SCAN+rVV10's, and it had no search of its own for other sites or paths.", "RPBE": "Converged in the same way at its own lattice constant (+1.9%), with a cutoff of 420 eV. Its points began at r²SCAN+rVV10's, and it had no search of its own for other sites or paths.", "search": "The learned potential PET-MAD-S v1.6.0, corrected to this case's 27 r²SCAN+rVV10 points, proposed the structures. From 4 unlike places it found 2 sites and traced 1 path between sites, and 2 exchanges with one surface atom, of which DFT followed the lowest if it came within about 0.6 eV of the hops. Every energy here is DFT's, but which sites a saddle joins, and the stability of each point in other directions, rest on that corrected potential.", "left_out": "The energies have no zero-point or thermal part, and no spin–orbit coupling. The cell is neutral, and the surface has no defects but those named."}, "known_errors": ["Against 87 measured barriers on flat faces, mostly of metals, r²SCAN+rVV10's median error is 26% (0.08 eV), more often too high than too low, which misses our mark of 20%. Between cases that share an adatom or a substrate and differ by over 0.1 eV, it has the right order in 169 of 186 pairs, with a mean error of 47% of the mean difference. The measurements have errors too, and those of different laboratories sometimes differ severalfold. On the 67 that all three have, the median errors are 25% in r²SCAN+rVV10, 26% in PBEsol and 19% in RPBE.", "Against 26 measured adsorption energies of metal atoms, nearly all on metals, r²SCAN+rVV10's median error is 26% (0.53 eV; always guessing the measured median gives 15%), and it binds too strongly in 21. That misses our mark of 10%.", "A harder search from other starts, begun on another potential, was made for 24 random cases of this sort. It changed none of 31 barriers by over 0.03 eV, and 2 more had a value in only one of the searches. Rearranged structures are only met by chance, and it met one over 0.1 eV below the usual search's lowest in 1 of those cases. In one its lowest site was 1.6 eV (20%) higher.", "In 15 random cases on flat metals, two more layers with a finer k-mesh and more vacuum changed barriers by a mean of 0.01 eV (2% of their mean size) and at most 0.03 eV, and adsorption energies by a mean of 0.04 eV (1% or less of their mean size) and at most 0.14 eV. In 1 case the larger cell gave no barrier. In one more the two cells' lowest sites were unlike structures, 2.8 eV apart.", "In 11 random cases on flat metals, a wider cell changed barriers by a mean of 0.01 eV (3% of their mean size) and at most 0.07 eV, and adsorption energies by a mean of 0.04 eV (1% of their mean size) and at most 0.11 eV. In one more the two cells' lowest sites were unlike structures, 1.1 eV apart."], "meanings": "An adsorption energy is from the clean slab and the free atom, and is negative where the atom binds. A barrier for hopping is the highest saddle on the lowest route that was found from the adatom's lowest site to a copy of it, less that site's energy. A structure counts as rearranged, and not as a site, if an atom of the slab has left its place, or if the adatom lies over 2 Å below where it would touch the slab from above (by covalent radii). In an exchange the adatom takes a surface atom's place, and that atom becomes the adatom. Its barrier also counts from the lowest site.", "doubts": ["Some of these results are doubtful; see the notes after them."], "energies_eV": {"barrier for exchange with a surface atom": {"r²SCAN+rVV10": 0.15, "PBEsol": 0.099, "RPBE": 0.097}, "adsorption energy": {"r²SCAN+rVV10": -5.165, "PBEsol": -6.046, "RPBE": -4.956}}, "not_found": ["r²SCAN+rVV10 has no barrier for hopping in the easiest direction, as it didn't converge on a saddle at the top of the path.", "The energy after an exchange from the adatom's lowest site isn't given in r²SCAN+rVV10, as a structure that it uses has a whole endless row of the surface slid along, which only so small a cell allows.", "The adsorption energy in the rearranged structure isn't given in r²SCAN+rVV10, as a structure that it uses has a whole endless row of the surface slid along, which only so small a cell allows."], "agreement_between_methods": ["The adsorption energy spans 1.090 eV among these 3 methods, or 20% of their mean size.", "They agree on the sign of each energy that more than one of them gives."], "rates_per_second": {"about": "At 25, 100, 250 and 400 °C, for crossing one copy of that saddle from the site that its barrier counts from, by transition-state theory with no tunnelling or recrossing. The prefactors haven't been checked against measurements, and an error of 0.1 eV in a barrier changes a rate 49-fold at 25 °C and 5.6-fold at 400 °C.", "exchange with a surface atom": {"prefactor": "6.2e12, 7.8e12, 1.1e13, 1.4e13 (assumed to be kT/h, so these rates may be tenfold off or more)", "note": "The barrier is under 3 kT from 250 °C in PBEsol and RPBE, and from 400 °C in r²SCAN+rVV10. The motion is then no longer by separate hops, and the rate is only a scale.", "r²SCAN+rVV10": "1.8e10, 7.3e10, 3.9e11, 1.1e12", "PBEsol": "1.3e11, 3.6e11, 1.2e12, 2.5e12", "RPBE": "1.4e11, 3.8e11, 1.3e12, 2.6e12", "fastest_over_slowest": "7.9, 5.2, 3.2, 2.5"}}, "routes_in_r²SCAN+rVV10": {"barrier for exchange with a surface atom": "On the corrected potential the Al atom that is pushed out ends 4.4 Å from where the adatom was."}, "sites_and_saddles_in_r²SCAN+rVV10": {"lowest site": {"place": "a fourfold hollow", "nearest_neighbours_A": "4 Al at 2.58, 1 Al at 2.89", "height_over_the_clean_slab's_outermost_atom_A": 1.23, "most_displaced_atom_of_the_slab": "Al, by 0.38 Å", "adatom's_Hirshfeld_moment_muB": 0.62, "cell's_moment_muB": 0.67, "change_in_the_work_function_eV": -0.42, "atoms_around_the_adatom_A": "Ta 0.00 0.00 0.00; Al 1.61 1.61 -1.21; Al 1.61 -1.61 -1.21; Al -1.61 -1.61 -1.21; Al -1.61 1.61 -1.21; Al 0.00 0.00 -2.89"}, "saddle of the exchange": {"energy_over_the_lowest_site_eV": 0.15, "nearest_neighbours_A": "2 Al at 2.54, 1 Al at 2.57, 1 Al at 2.63, 1 Al at 2.72", "height_over_the_clean_slab's_outermost_atom_A": 0.9, "most_displaced_atom_of_the_slab": "Al, by 0.83 Å", "adatom's_Hirshfeld_moment_muB": 0.0, "change_in_the_work_function_eV": -0.3, "adatom's_rough_share_of_the_motion_along_the_path": 0.31, "atoms_around_the_adatom_A": "Ta 0.00 0.00 0.00; Al 1.97 -1.33 -0.91; Al -1.33 1.97 -0.91; Al -1.73 -1.73 -0.77; Al 1.76 1.75 -0.86; Al 0.24 0.24 -2.70; Al 0.23 -2.56 -2.82; Al -2.56 0.23 -2.82"}, "end of the exchange": {"energy_over_the_lowest_site_eV": -2.586, "nearest_neighbours_A": "2 Al at 2.74, 2 Al at 2.75, 4 Al at 2.81, 2 Al at 2.83", "height_over_the_clean_slab's_outermost_atom_A": -0.13, "most_displaced_atom_of_the_slab": "Al, by 2.51 Å, with its neighbours 1 Al at 2.57, 1 Al at 2.68, 1 Al at 2.70, 1 Ta at 2.75 Å", "place": "in the place of the atom that it pushed out", "adatom's_Hirshfeld_moment_muB": 0.0, "change_in_the_work_function_eV": -0.22, "atoms_around_the_adatom_A": "Ta 0.00 0.00 0.00; Al 1.18 1.37 -2.05; Al 1.18 -1.38 -2.05; Al -2.31 -1.33 0.64; Al -2.31 1.34 0.65; Al 2.42 1.37 0.40; Al 0.01 -2.81 0.12; Al 2.41 -1.38 0.41; Al 0.02 2.81 0.12; Al -1.54 1.38 -1.94; Al -1.54 -1.38 -1.94; Al -0.25 0.00 -4.02"}, "rearranged structure": {"energy_over_the_lowest_site_eV": -2.586, "nearest_neighbours_A": "2 Al at 2.74, 2 Al at 2.75, 4 Al at 2.81, 2 Al at 2.83", "height_over_the_clean_slab's_outermost_atom_A": -0.13, "most_displaced_atom_of_the_slab": "Al, by 2.82 Å, with its neighbours 2 Al at 2.84, 1 Al at 2.86, 2 Al at 2.88, 2 Al at 2.90, 2 Al at 2.92 Å", "adatom's_Hirshfeld_moment_muB": 0.0, "change_in_the_work_function_eV": -0.22, "atoms_around_the_adatom_A": "Ta 0.00 0.00 0.00; Al -1.37 1.18 -2.05; Al 1.38 1.18 -2.05; Al 1.34 -2.31 0.65; Al -1.34 -2.31 0.64; Al -1.38 2.41 0.41; Al 1.38 2.41 0.41; Al 2.81 0.02 0.12; Al -2.81 0.02 0.12; Al 1.38 -1.53 -1.94; Al -1.38 -1.53 -1.94; Al 0.00 -0.25 -4.02"}}, "clean_surface": {"work_function_eV": {"r²SCAN+rVV10": 4.42, "PBEsol": 4.35, "RPBE": 4.24}}, "free_atom": {"moment_muB": {"r²SCAN+rVV10": 3.0, "PBEsol": 3.0, "RPBE": 3.0}}, "notes_on_the_results": {"doubts": ["r²SCAN+rVV10 converged on a lower minimum than the one given, which the search's last paths don't include, so it may have missed a lower site.", "The search met a structure in which the atom has gone beneath the surface, or displaced or reacted with its atoms, and which is 2.59 eV lower in r²SCAN+rVV10. So any barriers are those of a metastable adatom, and the barrier to that structure, which wasn't calculated, may be lower.", "At the end of the exchange an atom far from the adatom has moved by 1.4 Å, so its energy probably depends on the cell's size.", "At the rearranged structure an atom far from the adatom has moved by 0.7 Å, so its energy probably depends on the cell's size."]}, "run_times": ["r²SCAN+rVV10 relaxation of a bulk metal in the DFT code (1 atoms): 7 s on 8 vCPUs (AMD EPYC).", "r²SCAN+rVV10 relaxation of a clean slab (80 atoms): 103 s on 16 vCPUs (AMD EPYC).", "search for sites and paths on the learned potential PET-MAD-S v1.6.0 (81 atoms): 260 s on 8 vCPUs (AMD EPYC).", "r²SCAN+rVV10 single points that steer the search in the DFT code, 4 runs (81 atoms): 54 to 194 s each on 16 vCPUs (AMD EPYC, AMD EPYC 9755).", "search for sites and paths on the learned potential PET-MAD-S v1.6.0, corrected to the DFT points so far, 4 runs (81 atoms): 385 to 620 s each on 8 vCPUs (AMD EPYC, Intel Xeon).", "r²SCAN+rVV10 points that settle a minimum, and its search for lower states, in the DFT code, 4 runs (81 atoms): 173 to 416 s each on 16 vCPUs (AMD EPYC, Intel Xeon).", "r²SCAN+rVV10 points that settle a saddle, and its search for lower states, in the DFT code, 3 runs (81 atoms): 271 to 836 s each on 16 vCPUs (AMD EPYC, Intel Xeon).", "r²SCAN+rVV10 single point of a clean slab, with the search for lower states, in the DFT code (80 atoms): 111 s on 16 vCPUs (AMD EPYC).", "r²SCAN+rVV10 states of a free atom in the DFT code (1 atoms): 49 s on 8 vCPUs (AMD EPYC).", "PBEsol relaxation of a bulk metal in the DFT code (1 atoms): 5 s on 8 vCPUs (AMD EPYC).", "PBEsol relaxation of a clean slab, 2 runs (80 atoms): 9 to 56 s each on 16 vCPUs (AMD EPYC).", "PBEsol single point of a clean slab, with the search for lower states, in the DFT code (80 atoms): 77 s on 16 vCPUs (AMD EPYC).", "PBEsol states of a free atom in the DFT code (1 atoms): 16 s on 8 vCPUs (AMD EPYC).", "PBEsol points that settle a minimum, and its search for lower states, in the DFT code (81 atoms): 267 s on 16 vCPUs (AMD EPYC).", "PBEsol points that settle a saddle, and its search for lower states, in the DFT code (81 atoms): 336 s on 16 vCPUs (Intel Xeon).", "RPBE relaxation of a bulk metal in the DFT code (1 atoms): 6 s on 8 vCPUs (AMD EPYC).", "RPBE relaxation of a clean slab, 2 runs (80 atoms): 12 to 65 s each on 16 vCPUs (AMD EPYC).", "RPBE single point of a clean slab, with the search for lower states, in the DFT code (80 atoms): 87 s on 16 vCPUs (AMD EPYC).", "RPBE states of a free atom in the DFT code (1 atoms): 17 s on 8 vCPUs (AMD EPYC).", "RPBE points that settle a minimum, and its search for lower states, in the DFT code (81 atoms): 264 s on 16 vCPUs (Intel Xeon).", "RPBE points that settle a saddle, and its search for lower states, in the DFT code (81 atoms): 169 s on 16 vCPUs (AMD EPYC)."]}